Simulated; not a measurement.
{"formula": "Au(SeO3)Cl", "space_group": "P-1", "property": "doping limits", "method": {"name": "r²SCAN+rVV10 supercells of the charged native defects, at one k-point, corrected for their size, and set against HSE06's band edges", "program": "VASP 6.6.1, with our DFT code for the band edges and the permittivity, and pydefect 0.10.1 for the correction", "known_error": "Where two crystals' limits differed by 0.75 eV or more, the one with the lower value had reached the higher measured carrier density in 26 of 26 p-type pairs, mostly against three oxides, and 36 of 47 n-type ones, and in wide gaps the limits can be too hopeful by 0.7 eV or more."}, "notes": ["A limit is the Fermi level at which the first of these native defects costs nothing, and says nothing of whether a dopant dissolves or is shallow. The growth may be as rich in Cl as the element is at 0 K, and isn't limited by the hot gas.", "The remaining notes are on the crystal's structure and ground state.", "In our tests on compounds of Rh, Ir, Pd, Pt or Au with oxygen or a halogen, the gap in r²SCAN+rVV10 was typically 30 to 50% narrower than HSE06's, which may itself be too wide."], "caution": "Some of these results are doubtful; see the notes after them.", "structure": {"cell": {"a": 4.171, "b": 9.725, "c": 10.543, "alpha": 80.25, "beta": 87.65, "gamma": 86.92}, "sites": [["Au", "1a", 0, 0, 0], ["Au", "1b", 0, 0, 0.5], ["Au", "2i", 0.003, 0.5801, 0.1864], ["Se", "2i", 0.2212, 0.7134, 0.8982], ["Se", "2i", 0.3072, 0.1337, 0.7263], ["Cl", "2i", 0.2719, 0.1992, 0.432], ["Cl", "2i", 0.357, 0.497, 0.654], ["O", "2i", 0.0288, 0.7628, 0.2457], ["O", "2i", 0.0864, 0.0043, 0.6831], ["O", "2i", 0.0695, 0.3982, 0.1261], ["O", "2i", 0.0886, 0.1706, 0.0699], ["O", "2i", 0.3447, 0.6468, 0.0502], ["O", "2i", 0.3766, 0.0459, 0.8788]], "relaxed_in": "r²SCAN+rVV10", "starting_structure": "a measured one from the Crystallography Open Database"}, "values": {"host_band_gap_eV": 2.75, "p_type_limit_above_valence_band_eV": 1.1, "n_type_limit_below_conduction_band_eV": -0.67, "growth_for_these_limits": "the one that needs the least gas"}, "ground_state": {"method": "r²SCAN+rVV10", "program": "our DFT code", "energy_above_hull_meV_per_atom": 0, "magnetic_order": "none"}, "notes_on_the_results": {"notes": ["The limits are from vacancies of Au, Se, Cl and O; the vacancy of a whole SeO₃ ion; interstitial Au, Se, Cl and O; the antisites O on Se, O on Au, Cl on O, Cl on Se, Cl on Au, Se on O, Se on Cl, Se on Au, Au on O, Au on Cl, O on Cl and Au on Se. Of the sites of O, only three were calculated. Net charges are in brackets, with any spin. With its electrons paired, each is taken at its usual charges, or, if it has none, at growing charges of both signs, up to one that is too great for it, and beyond 4 only as far as its ions' full charges lead. Unpaired electrons are tried where one of those states has a level for them. A listed state needn't be the defect's stable one anywhere in the gap, and at a high charge may include carriers that the host traps beside it. No molecular ion was calculated as an interstitial. The supercell has 72 atoms, and its images lie 10.8 Å apart. There, at one mean-value k-point, away from Γ, VASP relaxed 277 defect structures with PBEsol, and then, with r²SCAN+rVV10, each defect's best at each charge that it held. A relaxation stops, often at its first step in the second functional, once it is predicted to gain under 4 meV more in the first or 8 meV in the second, and that gain is counted. One that runs out of steps may have up to 50 meV left. The size correction (after Kumagai and Oba) uses a static permittivity of 4.0 to 8.3 by axis.", "Aligned by the mean electrostatic potential, HSE06's valence-band top lies 0.65 eV below r²SCAN+rVV10's, and its conduction-band bottom 0.46 eV above r²SCAN+rVV10's, whose gap is 1.65 eV with the supercell's settings. These values leave out spin–orbit coupling, which hardly changes the ground state's gap. In compounds of Au, HSE06's gap may err either way, and the limits with it, which we haven't checked. The chemical potentials are bounded by the crystal's competing phases, calculated in our DFT code with r²SCAN+rVV10 at 0 K, and by O₂ at 1000 K and 1 bar, with free energies from CODATA and the NIST-JANAF tables. Any lower form of its own formula is ignored.", "p-type limit: 1.10 eV, counted from the valence-band top into the gap. With the Fermi level there, interstitial Au (+) costs nothing. This is with chemical potentials, counted from the elements at 0 K, of 0.00 eV for Au, −1.23 eV for Se, −0.63 eV for Cl and −0.52 eV for O, in equilibrium with elemental Au, solid AuCl₂ from the Materials Project and solid SeO₂ from the Materials Project. By these energies the crystal can't form from O₂ at 1000 K and 1 bar (−1.10 eV for O), so the growth that needs the least of that gas is taken, whether or not it is the best. For p-type doping it is usually the worst.", "In that growth, with the Fermi level at the valence-band top, the formation energies, in the order in which the donors would pin it, are −1.10 eV for interstitial Au (+), −1.27 eV for interstitial Au (2+, spin 1/2), −0.51 eV for Cl on O (+), −0.82 eV for interstitial Au (3+), −0.04 eV for the O vacancy (2+), −0.03 eV for Au on O (2+, spin 1/2), 0.04 eV for Au on Cl (2+), 0.03 eV for Se on Au (+), 0.10 eV for Au on O (+), 0.37 eV for Au on O (3+), 0.39 eV for interstitial Se (2+), 0.80 eV for interstitial Se (3+, spin 1/2), 0.44 eV for interstitial Cl (+), 0.50 eV for the Cl vacancy (+), 3.07 eV for Se on O (6+), 0.53 eV for Au on Cl (+, spin 1/2), 2.16 eV for Se on O (4+), 1.12 eV for Se on O (2+), 1.23 eV for Se on Cl (2+, spin 1/2), 3.07 eV for Se on O (5+, spin 1/2), 1.99 eV for Se on O (3+, spin 1/2), 0.78 eV for the O vacancy (+, spin 1/2), 2.25 eV for the SeO₃ vacancy (2+), 3.45 eV for Se on Cl (3+), 1.27 eV for Se on Cl (+), 4.10 eV for O on Au (3+), 3.05 eV for O on Au (2+, spin 1/2), 1.73 eV for interstitial Se (+, spin 1/2), 2.00 eV for Cl on Se (+), 2.23 eV for Se on O (+, spin 1/2), 2.48 eV for O on Au (+) and 3.49 eV for the SeO₃ vacancy (+, spin 1/2). Where a defect costs more at a greater charge, by these energies it never takes that charge with the Fermi level in the gap. For a lower form of the SeO₃ vacancy (2+), a lower form of Se on O (4+) and a lower form of Se on O (6+) there is only a rough estimate from PBEsol, by which each would pin the Fermi level later. Interstitial Au (+) has 2 Cl at 2.33 Å.", "n-type limit: −0.67 eV, counted from the conduction-band bottom into the gap, and so inside the band. Only with the Fermi level there would the Au vacancy (3−) cost nothing. In a gap this wide, the error in that edge leaves it open whether n-type doping is hindered. This is in the same growth.", "In that growth, with the Fermi level at the conduction-band bottom, the formation energies, in the order in which the acceptors would pin it, are 2.00 eV for the Au vacancy (3−), 0.90 eV for the Cl vacancy (−), 0.99 eV for O on Cl (−), 2.31 eV for the Au vacancy (2−, spin 1/2), 3.74 eV for O on Au (3−), 2.55 eV for the Se vacancy (2−), 1.31 eV for interstitial Cl (−), 2.86 eV for O on Au (2−, spin 1/2), 4.42 eV for Au on O (3−), 4.65 eV for Au on Se (3−), 3.17 eV for Cl on Au (2−), 3.36 eV for O on Se (2−), 3.37 eV for Au on O (2−, spin 1/2), 3.60 eV for Au on Se (2−, spin 1/2), 3.67 eV for Se on O (2−), 3.80 eV for Cl on Se (2−, spin 1/2), 2.11 eV for Au on Se (−), 2.27 eV for Se on Cl (−), 2.75 eV for Au on O (−, spin 1), 2.94 eV for Cl on Au (−, spin 1/2), 2.97 eV for the Se vacancy (−, spin 1/2), 2.98 eV for Se on O (−, spin 1/2), 3.13 eV for O on Au (−), 3.15 eV for Cl on Se (−) and 4.08 eV for O on Se (−, spin 1/2). Where a defect costs more at a greater charge, by these energies it never takes that charge with the Fermi level in the gap. For a lower form of Cl on Au (2−) there is only a rough estimate from PBEsol, by which it would pin the Fermi level later. Around the Au vacancy (3−), its 4 nearest O (at first 1.99 Å away) move by up to 0.3 Å outwards.", "Interstitial Se (6+), interstitial Se (4+), interstitial Se (5+), O on Se (2+), O on Se (+), Cl on Se (3+), Cl on Se (2+), Cl on Au (2+), Cl on Au (+), Se on Cl (5+), Se on Cl (4+), Se on Au (3+), Se on Au (2+), Au on O (5+), Au on O (4+), Au on Cl (4+) and Au on Cl (3+) are left out, since each doesn't hold that charge here, and takes electrons from the valence band or from distant atoms. The Se vacancy (4−), the Se vacancy (3−), interstitial O (2−), interstitial O (−), O on Se (4−), O on Se (3−), O on Au (5−), O on Au (4−), Cl on Se (3−), Cl on Au (4−), Cl on Au (3−), Se on O (4−), Se on O (3−), Se on Cl (3−), Se on Cl (2−), Au on Cl (2−) and Au on Cl (−) are left out, since each doesn't hold that charge here, and gives electrons to the conduction band or to distant atoms. Whether a defect holds a charge was tested only in PBEsol or r²SCAN, so a state that is left out might be held with the Fermi level between r²SCAN's band edge and HSE06's. The n-type limit lies beyond r²SCAN's own band edge, so such a state could pin the Fermi level sooner. A hole or an electron in a wide orbital that is made of a band's own states is taken to move with that band's edge from r²SCAN to HSE06. The formation energies above include that change, which is 0.65 eV for the SeO₃ vacancy (+, spin 1/2), 1.29 eV for O on Au (3+), 0.65 eV for O on Au (2+, spin 1/2), 1.29 eV for Se on Cl (3+), 0.46 eV for Cl on Se (2−, spin 1/2), 0.92 eV for Se on O (2−), 0.46 eV for Se on O (−, spin 1/2), 0.92 eV for Au on O (−, spin 1), 1.83 eV for Au on O (3−), 1.37 eV for Au on O (2−, spin 1/2), 0.92 eV for Au on Se (3−) and 0.46 eV for Au on Se (2−, spin 1/2)."]}, "run_times": {"this_property": ["Our DFT code, r²SCAN single point (24 atoms, 24 k-points): 25 s on 4 vCPUs (AMD EPYC).", "Our DFT code, r²SCAN single point (24 atoms, 96 k-points): 20 s on 16 vCPUs (AMD EPYC).", "Our DFT code, r²SCAN single point with band energies, 3 runs (24 atoms, 24 k-points): from 13 s (bands at 30 k-points) to 21 s (bands at 109 k-points) on 16 vCPUs (AMD EPYC), summing to 54 s.", "Our DFT code, HSE06 single point with band energies (24 atoms, 24 k-points, bands at 1 k-point): 4.6 min on 16 vCPUs (Intel Xeon).", "Our DFT code, r²SCAN single point with band energies (24 atoms, 56 k-points, bands at 4 k-points): 14 s on 16 vCPUs (Intel Xeon).", "Our DFT code, r²SCAN DFPT Γ-point phonons, permittivity and Born charges with their ground state (24 atoms, 40 k-points, further k-points of its own for the field's response): 4.0 min on 16 vCPUs (Intel Xeon).", "pydefect, finite-size charge corrections, 337 runs: 1 to 4 s each on 4 vCPUs, summing to 14 min.", "Its runs, timed or not, include those on the perfect crystal, and any on an element, but not those behind its hull of competing phases."]}}